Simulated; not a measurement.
{"formula": "TaPt5Zn4", "space_group": "P4/mmm", "property": "electric field gradients and quadrupole couplings", "method": {"name": "r²SCAN", "program": "dft", "known_error": "These runs use's own PAW data, which differ from the ground state's."}, "notes": ["The gradients are for atoms at rest. Vzz is the tensor's principal value of largest size. A coupling is the size of eQVzz/h, for the isotope's tabulated quadrupole moment Q (Stone, IAEA, INDC(NDS)-0833, 2021). A site's number counts its element's sites in the structure's order.", "Spin–orbit coupling is left out, which can move the gradients at and beside Ta and Pt. In our tests it moved some heavy elements' by next to nothing, and Bi's in Bi₂Se₃ by over half."], "caution": "Some of these results are doubtful; see the notes after them.", "values": {"sites": {"Ta": {"Vzz_1e21_V_per_m2": 1.94, "asymmetry": 0.0, "isotope": "181Ta", "quadrupole_coupling_size_MHz": 148, "highest_NQR_line_MHz": 31.8}, "Pt1": {"Vzz_1e21_V_per_m2": 19.1, "asymmetry": 0.0, "Vzz_axis": "along c"}, "Pt2": {"Vzz_1e21_V_per_m2": 2.0, "asymmetry": 0.0, "Vzz_axis": "along c"}, "Pt3": {"Vzz_1e21_V_per_m2": 15.7, "asymmetry": 0.0, "Vzz_axis": "along c"}, "Zn1": {"Vzz_1e21_V_per_m2": -1.11, "asymmetry": 0.0, "isotope": "67Zn", "quadrupole_coupling_size_MHz": 3.29, "highest_NQR_line_MHz": 0.987}, "Zn2": {"Vzz_1e21_V_per_m2": -2.23, "asymmetry": 0.0, "isotope": "67Zn", "quadrupole_coupling_size_MHz": 6.58, "highest_NQR_line_MHz": 1.98}}}, "structure": {"cell": {"a": 2.849, "c": 17.945}, "sites": [["Ta", "1a", 0, 0, 0], ["Pt", "1d", 0.5, 0.5, 0.5], ["Pt", "2h", 0.5, 0.5, 0.1087], ["Pt", "2h", 0.5, 0.5, 0.3055], ["Zn", "2g", 0, 0, 0.2095], ["Zn", "2g", 0, 0, 0.4028]], "relaxed_in": "r²SCAN", "starting_structure": "a calculated one from the Alexandria database"}, "ground_state": {"method": "r²SCAN", "program": "dft", "energy_above_hull_meV_per_atom": 8, "magnetic_order": "none"}, "notes_on_the_results": {"notes": ["At Pt2, a coarser mesh of k-points changes the gradient by 6%.", "By Löwdin's projections in the DFT code, Pt1's d orbitals hold 9.32 electrons, and dxy + dx²−y² − (dxz + dyz)/2 − dz² is −0.07, with z along the axis of Vzz; Pt2's d orbitals hold 9.04 electrons, and dxy + dx²−y² − (dxz + dyz)/2 − dz² is −0.04, with z along the axis of Vzz; Pt3's d orbitals hold 9.31 electrons, and dxy + dx²−y² − (dxz + dyz)/2 − dz² is −0.07, with z along the axis of Vzz. These counts move charge from anions to cations, so they compare only between sites with like neighbours, and to about 0.03 electron. A positive imbalance makes Vzz more positive, but uneven p orbitals, which aren't counted, often outweigh it.", "The gradient at Pt1, Pt2 and Pt3 is what is left of large parts that cancel.", "At Ta, Zn1 and Zn2, a coarser mesh of k-points may change the gradient by up to a quarter, or by 0.04 × 10²¹ V/m² where it is small.", "We haven't compared a gradient at Pt1, Pt2 and Pt3 with measurement, so the known error doesn't cover it."]}, "run_times": {"this_property": ["r²SCAN single point with electric field gradients (10 atoms, 2,646 k-points): 3.6 min on 4 vCPUs (Intel Xeon).", "r²SCAN single point with electric field gradients on a coarser k-mesh as a check (10 atoms, 1,296 k-points): 56 s on 4 vCPUs (Intel Xeon).", "r²SCAN single point (10 atoms, 576 k-points): 27 s on 4 vCPUs (AMD EPYC).", "Together these used 20 vCPU-minutes."]}}